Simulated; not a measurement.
{"formula": "LaEuCoH6", "space_group": "F-43m", "property": "Mössbauer parameters", "of": {"nucleus": "151Eu"}, "method": {"name": "r²SCAN", "program": "dft", "known_error": "In our tests its isomer shifts missed 26 measured ones by 1.3 mm/s on average, of a range of 14."}, "notes": ["The parameters are for atoms at rest. Velocities are for the γ ray of 21.54 keV.", "The isomer shift is against EuF₃, from the density at the nucleus by a straight line that is fitted to the measured shifts of 26 sites. It spreads the shifts of Eu(II) about half as widely again as they are measured. For Eu(III) it has held only in oxides and a fluoride. Beside Cl and Br, r²SCAN left that ion partly divalent, and its shift 4 mm/s too low.", "In a metal, Eu that is really trivalent or of intermediate valence can come out too nearly divalent, with a shift that is several mm/s too low.", "The remaining notes are on the crystal's structure and ground state.", "r²SCAN can make the volume of a compound of divalent Eu 5% too small.", "r²SCAN can give a metal moments that are too large, or that the real one lacks, and can choose the wrong order.", "r²SCAN puts the magnetic metals Cr, Fe and Co too low in energy beside many of their compounds, so this crystal's energy above the hull may be too high."], "caution": "The crystal's structure or ground state is in some doubt; see the notes after the results.", "structure": {"cell": {"a": 7.292}, "sites": [["La", "4a", 0, 0, 0], ["Eu", "4b", 0.5, 0.5, 0.5], ["Co", "4c", 0.25, 0.25, 0.25], ["H", "24g", 0.0181, 0.25, 0.25]], "relaxed_in": "r²SCAN", "starting_structure": "a calculated one, made by putting other elements into a structure from the Materials Project or the Crystallography Open Database and relaxing it with the learned potential PET-OMat"}, "values": {"sites": {"Eu": {"isomer_shift_mm_per_s": -10.4, "quadrupole_coupling_mm_per_s": 0}}}, "ground_state": {"method": "r²SCAN", "program": "dft", "energy_above_hull_meV_per_atom": 7, "magnetic_order": "ferromagnetic"}, "notes_on_the_results": {"notes": ["No hyperfine field is given, since in our tests at Eu and Gd its contact part was 3 to 8 times the whole measured field.", "The remaining notes are on the crystal's structure and ground state.", "r²SCAN puts europium's filled 4f states too high, which often closes a gap, and then makes its magnetic order unreliable. In that functional the crystal's electrons nearly fill whole bands, so the real one may well be a semiconductor."]}, "run_times": {"this_property": ["r²SCAN single point with electric field gradients (9 atoms, 8×8×8 k-mesh, spin-polarised): 46 s on 4 vCPUs (Intel Xeon)."]}}